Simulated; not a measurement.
{"formula": "Cs2W3O9(TeO3)", "space_group": "P6_3", "property": "relaxed structure and ground state", "method": {"name": "r²SCAN+D4", "program": "dft", "in_general": "The crystal is relaxed with density functional theory in a plane-wave PAW code, using r²SCAN+D4, with spin. That is r²SCAN, a meta-GGA functional, with the D4 correction for dispersion forces. DFT starts from a learned potential's guess (PET-MAD or PET-OMat) where that lies near the starting structure, and from the starting structure too where the guess goes far. A few collinear magnetic orders are tried wherever a moment survives, and the relaxation keeps the starting symmetry unless such an order lowers it. All this is at 0 K, for perfectly ordered crystals, without zero-point energy, spin–orbit coupling or a Hubbard U. D4 adds an attraction between pairs of atoms, whose strength goes by their elements, their numbers of neighbours and their estimated charges, and a term for triples. For many elements the pairs' strength can change abruptly with the number of neighbours, which put steps of up to 40 meV per atom in the energies of their measured crystals as we scaled the cells. Such steps turned up with Be, Na, Mg, K, Ca, Cr, Mn, Fe, Co, Ni, Rb, Sr, Tc, Ru, Pd, In, Sn, Cs, Ba, Eu, Re, Os, Tl and Pb, though seldom with some of them. Smaller ones, of up to about 7 meV per atom, also turned up with some of the other elements, most often Mo and W."}, "notes": ["The dispersion term of r²SCAN+D4 can change abruptly with an atom's number of neighbours. As we scaled measured crystals' cells, this put steps of up to 5 meV per atom in the energies of some with Cs. We didn't check this crystal or its elements' references for such a step. One could make its cell and energy wrong."], "structure": {"cell": {"a": 7.329, "c": 12.423}, "sites": [["Cs", "2b", "1/3", "2/3", 0], ["Cs", "2b", "1/3", "2/3", 0.3588], ["W", "6c", 0.147, 0.3383, 0.6651], ["Te", "2a", 0, 0, 0.4276], ["O", "6c", 0.0898, 0.5483, 0.6281], ["O", "6c", 0.1219, 0.2483, 0.1742], ["O", "6c", 0.1266, 0.8656, 0.5003], ["O", "6c", 0.1941, 0.3873, 0.8026]], "relaxed_in": "r²SCAN+D4", "starting_structure": "a measured one from the Crystallography Open Database", "before_relaxation": {"space_group": "P6_3", "cell": {"a": 7.328, "c": 12.408}, "sites": [["Cs", "2b", "1/3", "2/3", 0], ["Cs", "2b", "1/3", "2/3", 0.3569], ["W", "6c", 0.1459, 0.3387, 0.6635], ["Te", "2a", 0, 0, 0.4269], ["O", "6c", 0.0883, 0.5483, 0.6253], ["O", "6c", 0.1226, 0.2493, 0.1731], ["O", "6c", 0.1284, 0.8664, 0.4988], ["O", "6c", 0.1942, 0.39, 0.8012]]}}, "values": {"volume_Å3_per_atom": 16.05, "density_g_per_cm3": 6.53, "formation_energy_eV_per_atom": -2.211, "band_gap_eV": 3.19, "least_direct_gap_eV": 3.19, "magnetic_order": "none"}, "measured": ["Measured at an unlisted temperature: a = 7.328 Å and c = 12.408 Å (Zhao et al., Crystal Growth & Design, 2015; COD 4513481). The relaxed volume is 0.1% larger. In the measured cell, the relaxed fractional coordinates put every atom within 0.02 Å of its measured place."], "notes_on_the_results": {"notes": ["Relaxed Cs₂W₃O₉(TeO₃): space group P6_3, 36 atoms in the primitive cell, 16.05 Å³ per atom, 6.53 g/cm³", "Neighbours: Cs1 has 15 O at 3.03 to 3.72 Å. Cs2 has 15 O (3 at 3.12 and 12 at 3.51 to 3.75 Å) [3 more O at 3.93 Å]. W has 6 O at 1.74 to 2.11 Å [WO₆ octahedron, uneven bonds, angles 80 to 100°]. Te has 3 O at 1.89 Å [TeO₃ trigonal pyramid]. O1 has 2 W at 1.84 and 2.02 Å (139° apart) and 1 Cs at 3.12 Å. O2 has 2 W at 1.83 and 2.03 Å (149° apart) and 2 Cs at 3.43 and 3.51 Å. O3 has 1 Te at 1.89 Å, 1 W at 2.11 Å (Te–O–W 132°) and 3 Cs (1 at 3.12, 1 at 3.66 and 1 at 3.72 Å). O4 has 1 W at 1.74 Å and 3 Cs (1 at 3.03, 1 at 3.74 and 1 at 3.75 Å). The shortest W–W distance is 3.62 Å.", "Formation energy: −2.211 eV per atom, from bcc Cs (space group Im-3m), bcc W (space group Im-3m), trigonal Te (space group P3_121) and O₂ molecules.", "Magnetism: no moments survive from a start with parallel spins.", "Band gap (r²SCAN+D4): 3.19 eV, direct, at Γ. The valence bands are as high at K, to within 0.01 eV."]}, "run_times": {"this_calculation": ["The learned potential PET-MAD, first guess at the structure, which DFT may not use (36 atoms): 14 s on 4 vCPUs (Intel Xeon).", "r²SCAN+D4 single point (36 atoms, 18 k-points, spin-polarised): 60 s on 4 vCPUs (AMD EPYC).", "r²SCAN+D4 single point (36 atoms, 75 k-points): 11 s on 16 vCPUs (AMD EPYC).", "r²SCAN+D4 relaxation (36 atoms, 18 k-points, 7 steps): 31 s on 16 vCPUs (AMD EPYC).", "r²SCAN+D4 single point with band energies, 2 runs (36 atoms, 32 k-points): 10 s (bands at 9 k-points) and 14 s (bands at 24 k-points) on 16 vCPUs (AMD EPYC).", "Together these used 23 vCPU-minutes."]}}